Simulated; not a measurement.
{"formula": "ScZrAu2Ga2", "space_group": "P-6m2", "property": "orbital make-up of the electronic states", "method": {"name": "r²SCAN, with Löwdin's projections of the states", "program": "our DFT code", "known_error": "In our tests on 61 crystals, our DFT code and VASP agreed within 0.05 eV on a centre and 1 point on a share nine times in ten, but another choice of orbitals often changes a share by 10 to 60% of itself, and typically moves a centre by 0.1 eV, or by 0.3 for an early metal's d and 0.7 for a metal's p."}, "notes": ["Our DFT code projects the states on free atoms' orbitals, made orthogonal by Löwdin's method, and our own script averages over energy, so counts and shares are approximate.", "A shell's centre is the mean energy of the middle 80% of its filled states, over all its element's atoms, and its marks are the means around their 10% and 90% points. Its count includes its share of the bonds, so a formally empty shell has one too.", "Energies are from the Fermi level, and states are counted down to −12 eV, or −17 for Sc 3d, Zr 4d, Ga 4s and Ga 4p. A shell may have gaps between its marks, so its centre is a mean and needn't be a level. Weight in a distant band can pull a mark far out, and the centre too.", "Densities of states are of both spins, and are converged to about 5%, except beside narrow peaks and in dips. Those at the Fermi level are averaged over about 0.1 eV, so beside a steep edge they take in its tail.", "The rest of the states lies in shells that aren't named, such as most elements' outer s, or in no orbital, as between the atoms. Most metals' empty p shells aren't projected on, so their neighbours' counts and shares take in part of that weight.", "The d shell of Sc is wide enough to take in part of the neighbours' states, so its weight in the filled states and at the Fermi level can be too high.", "These states are calculated without spin–orbit coupling, which would split Au 5d."], "values": {"filled_shells": {"Sc 3d": {"electrons_per_atom": 1.8, "centre_eV": -2.19, "lower_mark_eV": -6.3, "upper_mark_eV": -0.2}, "Zr 4d": {"electrons_per_atom": 3.1, "centre_eV": -2.27, "lower_mark_eV": -6.5, "upper_mark_eV": -0.3}, "Au 5d": {"electrons_per_atom": 9.5, "centre_eV": -5.35, "lower_mark_eV": -6.3, "upper_mark_eV": -3.8}, "Ga 4s": {"electrons_per_atom": 1.2, "centre_eV": -6.97, "lower_mark_eV": -9.2, "upper_mark_eV": -2.5}, "Ga 4p": {"electrons_per_atom": 2.6, "centre_eV": -3.07, "lower_mark_eV": -6.7, "upper_mark_eV": -0.9}}, "states_at_the_fermi_level_per_eV_per_atom": 0.63, "mean_states_per_eV_per_atom_in_ranges_from_the_fermi_level": {"−1.5 to 0 eV": 0.55, "−0.3 to 0 eV": 0.51, "0 to 0.3 eV": 0.48, "0 to 1.5 eV": 0.49}, "shares_at_the_fermi_level_percent": {"Zr 4d": 34, "Sc 3d": 31, "Ga 4p": 15, "Au 5d": 5, "Ga 4s": 2, "the rest": 14}, "states_at_the_fermi_level_per_eV_per_atom_of_its_element": {"Sc 3d": 1.17, "Zr 4d": 1.29, "Au 5d": 0.096, "Ga 4s": 0.036, "Ga 4p": 0.28}}, "structure": {"cell": {"a": 4.368, "c": 6.674}, "sites": [["Sc", "1a", 0, 0, 0], ["Zr", "1b", 0, 0, 0.5], ["Au", "2h", "1/3", "2/3", 0.2239], ["Ga", "2i", "2/3", "1/3", 0.2874]], "relaxed_in": "r²SCAN", "starting_structure": "a calculated one from the Open Quantum Materials Database"}, "ground_state": {"method": "r²SCAN", "program": "our DFT code", "energy_above_hull_meV_per_atom": 22, "magnetic_order": "none"}, "notes_on_the_results": {"notes": ["Within 1.5 eV of the Fermi level the density of states, per eV and atom and averaged over about 0.1 eV, is highest (0.88) at −1.05 eV. It stays above half of that from −1.78 to −0.68 eV, which reaches beyond those 1.5 eV. Within 1.5 eV of the Fermi level it is lowest (0.21) at +0.30 eV."]}, "run_times": {"this_property": ["Our DFT code, r²SCAN single point with density of states (6 atoms, 486 k-points, 2,890-point k-mesh for the density of states): 55 s on 4 vCPUs (AMD EPYC)."]}}